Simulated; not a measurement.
{"formula": "HfTiW14", "space_group": "Cmmm", "property": "Bader charges", "method": {"name": "r²SCAN, with Bader's analysis of the density", "program": "our DFT code", "known_error": "In our tests on over 100 crystals, our DFT code's and VASP's mean charges of an element differed by 0.01 e in the median, and by about 0.3 e at most, in perchlorates, where our DFT code's match a calculation with all the electrons."}, "notes": ["Sites are numbered by element in the order of the structure's list, and are given only where an element's atoms differ by 0.05 e or more.", "A Bader charge is not an oxidation state: in a salt it's usually smaller, and in an alloy it also counts how the atoms share the space.", "Our own script averages the atoms' charges, and gives any maximum of the density on a bond between two like atoms of a non-metal or metalloid to those atoms.", "Electrons between the atoms, as in an electride, count as an atom's unless the density has a maximum there.", "The values leave out spin–orbit coupling."], "values": {"mean_charges_e": {"Hf": 1.21, "Ti": 1.27, "W": -0.18}, "charges_of_unlike_sites_e": {"W1": 0.03, "W2": 0.01, "W3": -0.5, "W4": -0.02, "W5": -0.12, "W6": -0.25}, "mean_basin_volumes_Å3": {"Hf": 12.7, "Ti": 9.6, "W": 16.8}}, "structure": {"cell": {"a": 6.354, "b": 9.017, "c": 8.999}, "sites": [["Hf", "2a", 0, 0, 0], ["Ti", "2b", 0.5, 0, 0], ["W", "2c", 0.5, 0, 0.5], ["W", "2d", 0, 0, 0.5], ["W", "4e", 0.25, 0.25, 0], ["W", "4f", 0.25, 0.25, 0.5], ["W", "8n", 0, 0.2507, 0.25], ["W", "8o", 0.2521, 0, 0.2565]], "relaxed_in": "r²SCAN", "starting_structure": "a calculated one from the Alexandria database"}, "ground_state": {"method": "r²SCAN", "program": "our DFT code", "energy_above_hull_meV_per_atom": 61, "magnetic_order": "none"}, "run_times": {"this_property": ["Our DFT code, r²SCAN single point with Bader charges (16 atoms, 864 k-points): 82 s on 16 vCPUs (Intel Xeon)."]}}